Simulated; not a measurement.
{"formula": "MgFe3Cr2V(PO4)6", "space_group": "P1", "property": "effective masses", "method": {"name": "r²SCAN+U without spin–orbit coupling or phonons, as the bare bands' conductivity masses, averaged over each edge's carriers at 300 K", "program": "The DFT code and BoltzTraP2 26.3.1"}, "notes": ["A carrier's mass is the harmonic mean over directions.", "The distance to the next band is the least at one k-point, among the states within 0.1 eV of the edge.", "A density-of-states mass is that of one band with both spins which would hold as many carriers.", "The moments are held in their order, which a real crystal may have lost at 300 K. Another order, even of nearly the same energy, can halve or double a heavy mass.", "Values are capped at 50 mₑ. A heavier mass is only rough, and the interpolation's noise can make it far too light.", "These masses can depend strongly on the U, and with the same U two codes differed by a quarter in one of our tests. Real carriers in such a crystal may hop as small polarons, which are left out.", "Coordinates of k are in the reciprocal axes of the conventional cell.", "The remaining notes are on the crystal's structure and ground state.", "In our tests on oxides, the gap in r²SCAN with a U missed measured ones by 0.5 eV on average, and was about as often too wide as too narrow.", "r²SCAN+U can choose the wrong magnetic order, or give one to a crystal that really has none."], "caution": "Some of these results are doubtful; see the notes after them.", "values": {"electron_mass_mₑ": "over 50", "electron_masses_by_direction_mₑ": {"at 5° from [101]": 25, "at 4° from [10−1]": "over 50", "at 3° from the normal to the ac plane": "over 50"}, "electron_density_of_states_mass_mₑ": 12, "effective_density_of_conduction_states_at_300_K_per_cm3": 1e+21, "conduction_bottom_at": "zone-boundary point k = (0, 0.5, 0)", "distance_to_the_next_conduction_band_of_its_spin_eV": 0.13, "distance_to_the_conduction_bottom_of_the_other_spin_eV": 0.16, "hole_mass_mₑ": 17, "hole_masses_by_direction_mₑ": {"at 7° from [101]": 6.6, "at 15° from the normal to the ac plane": 42, "at 13° from [10−1]": "over 50"}, "hole_density_of_states_mass_mₑ": 8.0, "effective_density_of_valence_states_at_300_K_per_cm3": 5.7e+20, "valence_top_at": "Γ", "distance_to_the_next_valence_band_of_its_spin_eV": 0.47, "distance_to_the_valence_top_of_the_other_spin_eV": 0.1}, "structure": {"cell": {"a": 8.368, "b": 8.42, "c": 8.615, "alpha": 93.02, "beta": 117.01, "gamma": 118.31}, "sites": [["Mg", "1a", 0.0052, 0.0004, -0.001], ["Fe", "1a", 0.3951, 0.7182, 0.5109], ["Fe", "1a", 0.4324, 0.2404, 0.0301], ["Fe", "1a", 0.8099, 0.006, 0.2177], ["Cr", "1a", 0.1104, 0.371, 0.8577], ["Cr", "1a", 0.1207, 0.8726, 0.3787], ["V", "1a", 0.8189, 0.4993, 0.7119], ["P", "1a", 0.2989, 0.8212, 0.107], ["P", "1a", 0.3237, 0.3117, 0.3326], ["P", "1a", 0.5878, 0.6026, 0.8922], ["P", "1a", 0.6433, 0.1154, 0.8319], ["P", "1a", 0.885, 0.9044, 0.6036], ["P", "1a", 0.902, 0.4243, 0.3987], ["O", "1a", 0.0455, 0.0911, 0.781], ["O", "1a", 0.0848, 0.6225, 0.4256], ["O", "1a", 0.1299, 0.1033, 0.2903], ["O", "1a", 0.1349, 0.6261, 0.9469], ["O", "1a", 0.2531, 0.9719, 0.0429], ["O", "1a", 0.2721, 0.8083, 0.2724], ["O", "1a", 0.2794, 0.287, 0.1329], ["O", "1a", 0.2973, 0.4689, 0.3774], ["O", "1a", 0.4189, 0.4497, 0.9266], ["O", "1a", 0.4515, 0.9581, 0.6455], ["O", "1a", 0.4708, 0.6636, 0.7427], ["O", "1a", 0.5232, 0.88, 0.1576], ["O", "1a", 0.527, 0.3338, 0.4783], ["O", "1a", 0.5508, 0.1809, 0.9165], ["O", "1a", 0.6623, 0.8649, 0.5231], ["O", "1a", 0.6917, 0.4038, 0.2621], ["O", "1a", 0.6966, 0.524, 0.8464], ["O", "1a", 0.7801, 0.0531, 0.9694], ["O", "1a", 0.7805, 0.7782, 0.0737], ["O", "1a", 0.8064, 0.2768, 0.8007], ["O", "1a", 0.9021, 0.7474, 0.6716], ["O", "1a", 0.9096, 0.2599, 0.3298], ["O", "1a", 0.9343, 0.4281, 0.5894], ["O", "1a", 0.9448, 0.9323, 0.4561]], "relaxed_in": "r²SCAN+U (U = 2.5 eV on Fe, 1 eV on Cr and 1 eV on V)", "starting_structure": "a calculated one from the Materials Project"}, "ground_state": {"method": "r²SCAN+U", "program": "dft", "energy_above_hull_meV_per_atom": 99, "magnetic_order": "ferrimagnetic"}, "notes_on_the_results": {"notes": ["Electrons, whose edge lies at the zone-boundary point k = (0, 0.5, 0): 24.7 mₑ at 5° from [101], 120 at 4° from [10−1] and 680 at 3° from the normal to the ac plane, with a harmonic mean of 60. Their density-of-states mass, that of one band with both spins which would hold as many carriers as all their valleys do, is 11.9 mₑ. At the edge's own wavevector, the next band of its spin lies 0.18 eV higher. Among the states within 0.1 eV of the edge, that vertical distance falls to about 0.13 eV. The other spin's edge lies about 0.16 eV higher.", "Holes, whose edge lies at Γ: 6.60 mₑ at 7° from [101], 42.3 at 15° from the normal to the ac plane and 390 at 13° from [10−1], with a harmonic mean of 16.9. Their density-of-states mass, that of one band with both spins which would hold as many carriers as all their valleys do, is 8.00 mₑ. At the edge's own wavevector, the next band of its spin lies 1.12 eV lower. Among the states within 0.1 eV of the edge, that vertical distance falls to about 0.47 eV. The other spin's edge lies about 0.10 eV lower.", "The gap of these bands, 0.43 eV, is well under HSE06's, 1.69, but HSE06 can overstate the gaps of such compounds, so either may be the nearer.", "The real crystal may be a metal, without these band edges."], "on_the_method": {"known_error": "We have no test on magnets or on bands as narrow as its electrons' and holes', whose masses depend strongly on the functional and the U, and whose real carriers often hop as small polarons."}}, "run_times": {"this_property": ["r²SCAN+U single point with band energies, 4 runs (37 atoms, 120 k-points, spin-polarised): from 3.8 min (bands at 63 k-points) to 8.8 min (bands at 320 k-points) on 16 vCPUs, summing to 23 min.", "BoltzTraP2, band interpolation and Boltzmann transport (37 atoms, 8 bands, 202 irreducible k-points): 6 s on 4 vCPUs (AMD EPYC).", "Together these used 6.1 vCPU-hours."]}}